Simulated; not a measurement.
{"formula": "Tb4FeGa6Ge6", "space_group": "Im-3m", "property": "Bader charges", "method": {"name": "r²SCAN, with Bader's analysis of the density", "program": "our DFT code", "known_error": "In our tests on ten compounds of lanthanides with 4f in the core, our DFT code's charge on the lanthanide was 0.03 to 0.08 e higher than VASP's, and no other element's differed by more."}, "notes": ["A Bader charge is not an oxidation state: in a salt it's usually smaller, and in an alloy it also counts how the atoms share the space.", "Our own script averages the atoms' charges, and gives any maximum of the density on a bond between two like atoms of a non-metal or metalloid to those atoms.", "Electrons between the atoms, as in an electride, count as an atom's unless the density has a maximum there.", "The remaining notes are on the crystal's structure and ground state.", "Tb is calculated as trivalent, with its 4f electrons held in the core, so their moment and levels are left out. Its PAW file is pslibrary's, regenerated with an added f projector that was set by agreement with VASP.", "r²SCAN puts the magnetic metals Cr, Fe and Co too low in energy beside many of their compounds, so one that has been made can seem unstable, most of all where that element is among its competing phases.", "r²SCAN can give a metal moments that are too large, or that the real one lacks, and can choose the wrong order."], "structure": {"cell": {"a": 8.592}, "sites": [["Tb", "8c", 0.25, 0.25, 0.25], ["Fe", "2a", 0, 0, 0], ["Ga", "12d", 0.25, 0, 0.5], ["Ge", "12e", 0.2916, 0, 0]], "relaxed_in": "r²SCAN", "starting_structure": "a calculated one from the Materials Project"}, "values": {"mean_charges_e": {"Tb": 1.47, "Fe": 0.15, "Ga": -0.28, "Ge": -0.72}, "mean_basin_volumes_Å3": {"Tb": 16.7, "Fe": 13.5, "Ga": 18.1, "Ge": 21.4}}, "ground_state": {"method": "r²SCAN", "program": "our DFT code", "energy_above_hull_meV_per_atom": 73, "magnetic_order_without_4f_moments": "antiferromagnetic"}, "run_times": {"this_property": ["Our DFT code, r²SCAN single point with Bader charges (34 atoms, 128 k-points, spin-polarised): 60 s on 16 vCPUs (AMD EPYC)."]}}